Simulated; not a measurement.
{"formula": "LaCuGa2", "space_group": "Cmmm", "property": "plasma frequency and Fermi velocity", "method": {"name": "r²SCAN", "program": "The DFT code and BoltzTraP2 26.3.1", "known_error": "In our tests on 28 metals, its plasma frequencies missed the measured ones by 13% in the median and were mostly too high, most of all in the magnets Fe and FeSn, at 1.7 and 2.6 times the measured."}, "notes": ["BoltzTraP2 interpolated the bands from 1454 irreducible k-points. The sums over the Fermi surface are at 300 K, without spin–orbit coupling. The plasma frequency is Drude's, unscreened. All electrons are taken to have one mean free path λ, which isn't calculated. Correlations that make electrons heavier are left out."], "values": {"plasma_frequency_eV": 4.58, "rms_fermi_velocity_1e5_m_per_s": 5.04, "resistivity_times_mean_free_path_1e-16_ohm_m2": 12.7, "lowest_plasma_frequency_eV": 3.67, "highest_plasma_frequency_eV": 5.15, "resistivity_times_mean_free_path_along_best_axis_1e-16_ohm_m2": 10.1, "resistivity_times_mean_free_path_along_worst_axis_1e-16_ohm_m2": 20.8}, "structure": {"cell": {"a": 4.274, "b": 17.741, "c": 4.303}, "sites": [["La", "4i", 0, 0.3573, 0], ["Cu", "4j", 0, 0.0749, 0.5], ["Ga", "2a", 0, 0, 0], ["Ga", "2c", 0.5, 0, 0.5], ["Ga", "4j", 0, 0.2129, 0.5]], "relaxed_in": "r²SCAN", "starting_structure": "a calculated one from the Open Quantum Materials Database"}, "ground_state": {"method": "r²SCAN", "program": "dft", "energy_above_hull_meV_per_atom": 40, "magnetic_order": "none"}, "notes_on_the_results": {"notes": ["The plasma frequency is 5.15 eV along a, 4.78 along c and 3.67 along b, with a root mean square of 4.58. On their own k-mesh, these sums have 0.64 states per eV and atom at the Fermi level.", "The resistivity times λ is 10.1 × 10⁻¹⁶ Ω m² along a, 11.1 along c and 20.8 along b, with a harmonic mean of 12.7."]}, "run_times": {"this_property": ["r²SCAN single point with band energies (8 atoms, 270 k-points, bands at 112 k-points): 20 s on 4 vCPUs (AMD EPYC).", "r²SCAN single point with band energies, 6 runs (8 atoms, 270 k-points): from 9 s (bands at 216 k-points) to 33 s (bands at 1,454 k-points) on 16 vCPUs (AMD EPYC), summing to 1.7 min.", "BoltzTraP2, band interpolation and Boltzmann transport, 4 runs (8 atoms, 5 bands): from 5 s (112 irreducible k-points) to 19 s (1,454 irreducible k-points) on 4 vCPUs (AMD EPYC), summing to 38 s.", "Together these used 31 vCPU-minutes."]}}